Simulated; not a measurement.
{"formula": "C10H20I8S4", "space_group": "P-1", "property": "band gap", "method": {"name": "HSE06, without phonons or spin–orbit coupling, but for the values that name the coupling", "program": "dft", "known_error": ""}, "notes": ["HSE06's band edges were sought on its k-mesh, at points where the ground state's bands lie at or near their edges, and where its own levels pointed to a narrower gap. So a place that symmetry doesn't fix is usually taken from those bands, and is only rough.", "The change that spin–orbit coupling makes to the gap is from HSE06 made self-consistent with it.", "Coordinates of k are in the reciprocal axes of the conventional cell."], "structure": {"cell": {"a": 8.367, "b": 8.976, "c": 10.145, "alpha": 65.22, "beta": 79.14, "gamma": 82.7}, "sites": [["C", "2i", 0.0586, 0.1775, 0.3157], ["C", "2i", 0.1082, 0.7434, 0.7193], ["C", "2i", 0.2212, 0.3322, 0.0278], ["C", "2i", 0.3447, 0.4892, 0.7614], ["C", "2i", 0.3451, 0.4548, 0.9219], ["H", "2i", 0.0694, 0.1452, 0.4303], ["H", "2i", 0.08, 0.0662, 0.2945], ["H", "2i", 0.0976, 0.3759, 0.0035], ["H", "2i", 0.124, 0.7264, 0.8293], ["H", "2i", 0.2019, 0.8236, 0.641], ["H", "2i", 0.2458, 0.2111, 0.0242], ["H", "2i", 0.3242, 0.5693, 0.938], ["H", "2i", 0.3844, 0.3799, 0.7399], ["H", "2i", 0.4248, 0.5878, 0.6884], ["H", "2i", 0.468, 0.4055, 0.9455], ["S", "2i", 0.1423, 0.5443, 0.7085], ["S", "2i", 0.225, 0.3112, 0.213], ["I", "2i", 0.195, 0.6663, 0.4023], ["I", "2i", 0.2291, 0.8274, 0.0929], ["I", "2i", 0.2476, 0.1483, 0.6625], ["I", "2i", 0.4798, 0.0828, 0.2818]], "relaxed_in": "r²SCAN+rVV10", "starting_structure": "a measured one from the Crystallography Open Database"}, "values": {"band_gap_eV": 2.78, "gap_type": "indirect", "valence_top_at": "zone-boundary point k = (0.5, 0, 0.5)", "conduction_bottom_at": "zone-boundary point k = (0, 0, 0.5)", "least_direct_gap_eV": 2.84, "least_direct_gap_at": "near k = (0.33, −0.08, 0.42)", "band_gap_with_spin_orbit_eV": 2.59, "least_direct_gap_with_spin_orbit_eV": 2.64}, "ground_state": {"method": "r²SCAN+rVV10", "program": "dft", "energy_above_hull_meV_per_atom": 35, "band_gap_eV": 2.11, "band_gap_with_spin_orbit_eV": 1.94, "magnetic_order": "none"}, "run_times": {"this_property": ["HSE06 single point with band energies, 2 runs (42 atoms): 39 s (8 k-points, bands at 4 k-points) and 61 s (18 k-points, bands at 8 k-points) on 32 vCPUs (Intel Xeon).", "HSE06+SOC single point with band energies (42 atoms, 8 k-points, bands at 4 k-points): 6.8 min on 32 vCPUs (Intel Xeon).", "Together these used 4.5 vCPU-hours."]}}